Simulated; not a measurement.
{"formula": "Cu2BeGeTe4", "space_group": "I-4", "property": "band gap", "method": {"name": "HSE06, without phonons or spin–orbit coupling, but for the values that name the coupling", "program": "dft", "known_error": "In our tests on 80 compounds of Cu or Ag, HSE06 missed the measured gap by 0.35 eV on average, and was usually too narrow."}, "notes": ["The change that spin–orbit coupling makes to the gap is from HSE06 made self-consistent with it.", "Coordinates of k are in the reciprocal axes of the conventional cell."], "structure": {"cell": {"a": 5.9, "c": 11.6}, "sites": [["Cu", "2a", 0, 0, 0], ["Cu", "2c", 0, 0.5, 0.25], ["Be", "2b", 0, 0, 0.5], ["Ge", "2d", 0, 0.5, 0.75], ["Te", "8g", 0.237, 0.2483, 0.3821]], "relaxed_in": "r²SCAN+rVV10", "starting_structure": "a calculated one, made by putting other elements into a structure from the Materials Project or the Crystallography Open Database and relaxing it with the learned potential PET-OMat"}, "values": {"band_gap_eV": 0.68, "gap_type": "indirect", "valence_top_at": "Γ", "conduction_bottom_at": "zone-boundary point k = (0.5, 0.5, 0)", "least_direct_gap_eV": 1.03, "least_direct_gap_at": "Γ", "band_gap_with_spin_orbit_eV": 0.47, "least_direct_gap_with_spin_orbit_eV": 0.79}, "ground_state": {"method": "r²SCAN+rVV10", "program": "dft", "energy_above_hull_meV_per_atom": 10, "band_gap_eV": 0.18, "band_gap_with_spin_orbit_eV": 0.0, "magnetic_order": "none"}, "run_times": {"this_property": ["HSE06 single point with band energies (8 atoms, 75 k-points, bands at 2 k-points): 67 s on 16 vCPUs (AMD EPYC).", "HSE06 single point (8 atoms, 75 k-points): 41 s on 16 vCPUs (Intel Xeon).", "HSE06+SOC single point with band energies, 2 runs (8 atoms, 75 k-points): 3.6 min (bands at 1 k-point) and 6.1 min (bands at 3 k-points) on 32 vCPUs.", "Together these used 5.6 vCPU-hours."]}}